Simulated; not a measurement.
{"material": "amorphous Ta₇₃Ti₁₉Zr₈ oxide", "nominal_atomic_percent": {"O": 70.28, "Ta": 21.69, "Ti": 5.65, "Zr": 2.38}, "how_its_cells_were_made": "The learned potential PET-MAD-S 1.6 cooled 6 melts of about 101 atoms (starting temperature 3900 to 4500 K) at 87 to 99 K/ps, with its pressure corrected to DFT's, to 45% of their starting temperature, and then to 300 K in a few ps. VASP, in r²SCAN+rVV10 without spin, then relaxed each glass's atoms and volume at 0 K. Springs kept the hot anions from pairing. So fast a quench leaves more disorder than a real glass has, and the composition may really crystallise or unmix.", "cells": 6, "density": {"method": "The volume that VASP's r²SCAN+rVV10 gave after the learned potential's quench.", "known_error": "It was 4% from the measured density (root mean square) in 45 oxide glasses and dense films.", "g_per_cm3": 6.87}, "thermal_conductivity": {"method": "Calculated by the harmonic theory of Allen and Feldman, in r²SCAN+rVV10 without spin, by our plane-wave PAW DFT code. That relaxed each cell's atoms again at its volume, to 0.003 eV/Å, and found its force constants by perturbation theory, at 500 eV and Γ. They were interpolated to 4×4×4 wavevectors, with the long-ranged forces of the Born charges. A mode's diffusivity sums its couplings to the others by the heat flux, and we gave that sum's delta function a Gaussian's standard deviation of 1.1 meV, which is four spacings of the lower half of the modes. The modes have Bose–Einstein statistics, and the structure is frozen at every temperature. Anharmonicity, the long free paths of sound waves, any electrons' heat and a film's interfaces are left out.", "known_error": "It usually reads low, and it failed its check on films. For about 55 bulk oxide glasses at room temperature, it gave a median 0.8 of the measured value, and 0.65 to 1.1 for eight in ten. About a quarter of those were measured as diffusivities, which we multiplied by our own heat capacities. For 19 oxide and nitride films the median was 0.8 too, but that range was 0.5 to 1.6, and it predicted the changes between one laboratory's films no better than assuming none. In–Zn and In–Ga–Zn oxides read 0.45 to 0.75, and no oxide of Hf or Zr could be checked. Other temperatures are nearly unchecked, and the cold values can be much lower still, as Si₃N₄'s was at 100 K.", "numerical_tests": "In tests on three to fourteen oxide cells each, other k-points, a higher cutoff or HSE06 moved the value at 300 K by under 2%. Twice the atoms moved Al₂O₃'s by 2%, and SiO₂'s by −1 ± 8%. VASP's force constants, with our own sum, agreed within 3% in two cells.", "cautions": ["Some of these results are doubtful; see the notes after them."], "at_300_k_w_per_m_k": 0.716, "its_standard_error_over_the_cells": 0.01, "by_cell_at_300_k_w_per_m_k": {"1": 0.693, "2": 0.68, "3": 0.722, "4": 0.712, "5": 0.731, "6": 0.76}, "thermal_diffusivity_at_300_k_mm2_per_s": 0.315, "by_temperature_w_per_m_k": {"100 K": 0.358, "150 K": 0.49, "200 K": 0.588, "250 K": 0.662, "300 K": 0.716, "400 K": 0.788, "500 K": 0.831, "600 K": 0.857}, "notes_on_the_results": {"cautions": ["In cell 4, some interpolated modes away from Γ are imaginary, and are left out."]}}, "minimum_thermal_conductivity": {"method": "Cahill and Pohl's formula, for comparison, with the speeds of sound from Voigt's averages of VASP's r²SCAN+rVV10 elastic constants. For those a learned potential proposed how the ions follow a strain.", "known_error": "For about 75 oxides and nitrides, the value at 300 K was a median 1.0 times the measured one, and 0.7 to 1.6 for eight in ten. Such cells' Young's moduli average about a fifth under the measured ones, so the speeds are probably a tenth low.", "longitudinal_and_transverse_speeds_km_per_s": [4.28, 2.29], "at_300_k_w_per_m_k": 0.81, "at_high_temperature_w_per_m_k": 0.87}, "thermodynamics": {"method": "Our harmonic sums over the same r²SCAN+rVV10 modes of our DFT code, at constant volume.", "known_error": "They weren't checked against measurements. They leave out anharmonicity, expansion, the glass transition and the configurational entropy.", "heat_capacity_j_per_g_k": {"100 K": 0.138, "150 K": 0.206, "200 K": 0.259, "250 K": 0.3, "300 K": 0.331, "400 K": 0.371, "500 K": 0.395, "600 K": 0.41}, "vibrational_entropy_at_300_k_j_per_k_and_mole_of_atoms": 19.6, "zero_point_energy_mev_per_atom": 72.3}, "vibrations": {"method": "Our sums over the same harmonic r²SCAN+rVV10 modes and Allen–Feldman diffusivities of our DFT code, with the cells pooled. A participation ratio is 1 where all atoms share a mode's energy equally.", "known_error": "They weren't checked against measurements. In four cells of various glasses, VASP's wavenumbers agreed within about 5 cm⁻¹ (root mean square). So small a cell describes the lowest band poorly, and overstates a localised mode's participation ratio.", "columns": ["per cent of the modes", "their mean diffusivity in mm²/s", "per cent of the conductivity at 300 K", "their mean participation ratio at Γ", "per cent of the infrared intensity at Γ, by the Born charges of every cell"], "by_wavenumber_per_cm": {"0 to 100": [9.9, 0.515, 21.8, 0.23, 0.6], "100 to 200": [17.1, 0.339, 23.9, 0.35, 4.6], "200 to 300": [16.5, 0.301, 19.1, 0.4, 12.7], "300 to 400": [14.0, 0.266, 12.8, 0.37, 15.0], "400 to 500": [12.4, 0.226, 8.3, 0.29, 15.8], "500 to 600": [9.0, 0.227, 5.1, 0.23, 17.7], "600 to 700": [9.1, 0.248, 4.6, 0.23, 20.6], "700 to 800": [3.9, 0.257, 1.6, 0.2, 7.2], "800 to 900": [4.5, 0.373, 2.1, 0.24, 3.7], "900 to 1000": [3.5, 0.188, 0.7, 0.13, 2.0], "1000 to 1100": [0.2, 0.021, 0.0, 0.04, 0.1]}}, "dielectric_response": {"method": "Perturbation theory in r²SCAN+rVV10 by our DFT code, on a shifted 2×2×2 mesh, with the ions' part from the harmonic modes at Γ. One soft mode can dominate that part in a cell, so these are medians over every cell.", "known_error": "These weren't themselves checked against measurements. In 356 oxide cells both constants were a median 2% above those of a method in VASP, whose static constant erred by about 25% against measured oxides. That one was 1.6 to 1.8 times too high for five of nine films with much La or Zr, and only 0.4 to 0.6 of the four highest measured constants, those of Nb₂O₅, SrTa₂O₆, LaLuO₃ and a bismuth borate.", "electronic_dielectric_constant": 4.52, "static_dielectric_constant": 20.5, "mean_born_charges_e": {"O": -2.53, "Ta": 6.33, "Ti": 4.85, "Zr": 5.49}}, "run_times": ["r²SCAN+rVV10 relaxation, perturbation theory with a field and Allen–Feldman sums in our DFT code, 6 runs (101 atoms): 585 to 684 s each on 16 vCPUs (AMD EPYC)."]}